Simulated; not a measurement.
{"formula": "AlSb", "space_group": "F-43m", "property": "a dopant's or impurity's charge states, levels and formation energy", "of": {"defect": "Te on Sb's site"}, "series": ["Guests on Sb's site in AlSb (F-43m)", "Te on Sb's site in different crystals"], "results": {"r²SCAN+rVV10": {"method": {"name": "r²SCAN+rVV10 supercell at one k-point, searched from several starting structures in PBEsol, corrected for its size, and set against HSE06's band edges, with the energies of the states that are stable or nearly so from a larger supercell of 128 atoms at four k-points", "program": "VASP 6.6.1 for the supercells and the alignment of the band edges, and our DFT code for the host's permittivities, gap in HSE06 and competing phases, with our own scripts for the search, the relaxations and the size correction", "known_error": "As it's run here, 16 levels of single donors were 0.12 eV from measured ones on average, or 39% of their mean depth. It gave no value for 4 more, which may be the harder ones. The tests of the method as it's run here weren't blind: the calculation, and our rules for which values count, were refined after results on those cases had been seen, though nothing was fitted to them. With earlier builds and no larger supercell, a blind test missed our pass mark on 20 donors, whose depths were 0.15 eV from measured ones on average (75% of the mean depth). Formation energies were checked only for 8 interstitial 3d metals in Si, and were 0.43 eV (16%) from measured ones on average, and mostly too low.", "formation_energies": "They are VASP's, all shifted by under 0.01 eV, which is our DFT code's difference from it on single points at a charge of +1, each with its own elements. That is because VASP's PAW files here are lighter."}, "values": {"host_band_gap_in_HSE06_eV": 1.76, "stable_charges": [1, -1], "further_charges_may_be_stable": true, "transition_levels": [{"charges": "+1/-1", "above_valence_band_eV": 1.71, "below_conduction_band_eV": 0.04}], "formation_energy_with_fermi_level_at_valence_band_top_eV": {"+1": -0.49, "-1": 2.93}, "formation_energy_with_fermi_level_in_mid_gap_eV": 0.38, "growth_for_these_energies": {"favours_the_defect": "most", "chemical_potentials_from_elements_at_0_K_eV": {"Te": -0.88, "Sb": -0.48}, "in_equilibrium_with": ["elemental Al", "solid Al₇Te₁₀ from the Materials Project"]}}, "bader_charges": {"method": "Bader's partition of r²SCAN+rVV10's density in our DFT code, on VASP's structures and spins, in units of e. They are usually much smaller than formal charges.", "by_the_cell's_charge": {"+1": {"guest": -1.43, "atom_that_it_replaces": -1.84, "nearest_neighbours": [{"element": "Al", "count": 4, "mean_charge": 1.85, "in_the_perfect_crystal": 1.84}]}, "−1": {"guest": -1.37, "atom_that_it_replaces": -1.84, "nearest_neighbours": [{"element": "Al", "count": 3, "mean_charge": 1.84, "in_the_perfect_crystal": 1.84}]}}}, "second_code": {"method": "Our DFT code repeated the stable states in r²SCAN+rVV10 as single points on VASP's structures and spins, with its own PAW files and its own energies of the elements. It then searched each for a lower electronic state, with the spin free and the atoms held. The structures, the band edges, any change in a larger supercell and any hydrogen-like estimate are taken from the first calculation, so those aren't checked.", "levels_above_valence_band": {"(+1/−1)": {"VASP_eV": 1.71, "dft_eV": 1.74, "difference_as_percent_of_the_gap": 1.3}}, "formation_energy_from_the_elements_in_mid_gap": {"VASP_eV": -0.02, "dft_eV": -0.02}, "search_by_charge": {"+1": "It found no state more than 0.05 eV lower.", "−1": "It found no state more than 0.05 eV lower."}}}, "HSE06": {"method": {"name": "HSE06 supercell at one k-point, with the atoms relaxed from where r²SCAN+rVV10 left them after a search in PBEsol, and corrected for its size, with r²SCAN+rVV10's changes of energy in a larger supercell of 128 atoms at four k-points", "program": "Our DFT code, after the semilocal runs in VASP 6.6.1, with our own scripts for the search, the relaxations and the size correction", "known_error": "As it's run here, 19 levels of single donors were 0.10 eV from measured ones on average, or 32% of their mean depth. It gave no value for 1 more, which may be the harder ones. The tests of the method as it's run here weren't blind: the calculation, and our rules for which values count, were refined after results on those cases had been seen, though nothing was fitted to them. With an earlier build of VASP, no larger supercell and the atoms held, a blind test missed our pass mark on 20 donors, whose depths were 0.13 eV from measured ones on average (59% of the mean depth)."}, "values": {"host_band_gap_eV": 1.76, "stable_charges": [1, -1], "further_charges_may_be_stable": true, "transition_levels": [{"charges": "+1/-1", "above_valence_band_eV": 1.69, "below_conduction_band_eV": 0.07}]}}, "DD-RSH-CAM": {"method": {"name": "DD-RSH-CAM supercell at one k-point, with the atoms relaxed from where r²SCAN+rVV10 left them after a search in PBEsol, and corrected for its size, with r²SCAN+rVV10's changes of energy in a larger supercell of 128 atoms at four k-points", "program": "Our DFT code, after the semilocal runs in VASP 6.6.1, with our own scripts for the search, the relaxations and the size correction", "known_error": "As it's run here, 20 levels of single donors were 0.15 eV from measured ones on average, or 50% of their mean depth, and mostly too deep. The tests of the method as it's run here weren't blind: the calculation, and our rules for which values count, were refined after results on those cases had been seen, though nothing was fitted to them. With an earlier build of VASP, no larger supercell and the atoms held, a blind test missed our pass mark on 17 donors, whose depths were 0.19 eV from measured ones on average (79% of the mean depth)."}, "values": {"host_band_gap_eV": 1.79, "stable_charges": [1, -1], "further_charges_may_be_stable": true, "transition_levels": [{"charges": "+1/-1", "above_valence_band_eV": 1.68, "below_conduction_band_eV": 0.11}]}}}, "agreement": "The functionals r²SCAN+rVV10, HSE06 and DD-RSH-CAM agree that this defect can turn positive (a donor level) or negative (an acceptor level), and that it is stable at a charge of +1 and −1. A level counts here however deep it is, and needn't dope the crystal. Further charges may be stable in each. The one level that can be compared is (+1/−1): r²SCAN+rVV10, HSE06 and DD-RSH-CAM put it 97%, 96% and 94% of the way up their gaps, and differ by 3% of the gap. These results aren't independent: the hybrids start from r²SCAN+rVV10's structures and spins, or from each other's, and try no other charge, and r²SCAN+rVV10 takes HSE06's band edges.", "formation_energy_from_the_elements_in_mid_gap": {"about": "The guest comes from its element at 0 K, and any atom that it replaces returns to its own, so no compound limits their chemical potentials. The Fermi level is in the middle of HSE06's gap, and each method has its own lowest charge there. The elements have r²SCAN's structures and magnetic orders in each method, but for weak moments and moves worth under 0.05 eV, and any change that r²SCAN found in a larger supercell is added in each. Unless it's noted otherwise, the r²SCAN and rev-vdW-DF2 values are VASP's, shifted by our DFT code's difference from it on single points in r²SCAN. The HSE06 value comes from the same code and supercells as its levels, with no dispersion forces. The rev-vdW-DF2 value comes from single points in VASP on r²SCAN's structures and spins, at each charge within 0.5 eV of the lowest in r²SCAN. HSE06's and rev-vdW-DF2's formation energies haven't been checked against measurements.", "r²SCAN+rVV10": {"program": "VASP, shifted towards our DFT code", "charge": 1, "energy_eV": -0.02}, "HSE06": {"program": "our DFT code", "charge": 1, "energy_eV": 0.04, "by_charge_with_fermi_level_at_valence_band_top_eV": {"+1": -0.84, "−1": 2.53}}, "rev-vdW-DF2": {"program": "VASP, shifted towards our DFT code", "charge": 1, "energy_eV": 0.0}, "agreement": {"on_the_sign": "too near zero to tell", "spread_eV": 0.06}}, "explaining_quantities": {"about": "These are for the first supercell, and the charges that came out stable, except those whose energy is only an estimate. Each functional relaxes from the last one's structure, and stops once it's predicted to gain under 8 meV more (16 in r²SCAN, after its first step), so distances may be a few hundredths of an Å off its own minimum, or still the last one's. One k-point can split bonds that should be equal, by as much as 6% for a soft centre in a narrow gap, and so a splitting of that size doesn't show a real distortion. A guest's move off its site may be false too. Orbitals are Kohn–Sham ones at the supercell's one k-point, which misses the band edges, and count from that functional's own valence-band top with no correction for the cell's charge, so they aren't transition levels. The nearest atoms needn't all be bonded.", "host_band_edges_on_r²SCAN+rVV10's_structure_with_the_mean_potentials_aligned": {"r²SCAN+rVV10": {"valence_band_top_eV": 0.0, "conduction_band_bottom_eV": 1.42}, "HSE06": {"valence_band_top_eV": -0.26, "conduction_band_bottom_eV": 1.49}}, "host_static_permittivity_in_r²SCAN_principal_values": [11.5, 11.5, 11.5], "r²SCAN+rVV10": {"moments_and_shares": "within VASP's atomic spheres", "nearest_atoms_of_the_replaced_atom_Å": {"Al": [2.67, 2.67, 2.67, 2.67]}, "by_charge": {"+1": {"no_atom_moved_in_this_functional": true, "nearest_atoms_Å": {"Al": [2.75, 2.76, 2.76, 2.77]}, "guest_off_its_site_Å": 0.01, "largest_move_of_a_host_atom_Å": 0.1, "the_cell's_moment_μB": 0, "highest_filled_orbital": {"eV": -0.17, "percent_on_the_guest": 2}, "lowest_empty_orbital": {"eV": 1.64, "percent_on_the_guest": 10}}, "-1": {"nearest_atoms_Å": {"Al": [2.7, 2.7, 2.72], "Sb": [4.04]}, "guest_off_its_site_Å": 0.24, "largest_move_of_a_host_atom_Å": 1.88, "the_cell's_moment_μB": 0, "highest_filled_orbital": {"eV": 0.71, "percent_on_the_guest": 2}, "lowest_empty_orbital": {"eV": 1.74, "percent_on_the_guest": 3}}}}, "HSE06": {"moments_and_shares": "Hirshfeld's and Voronoi's, in our DFT code", "nearest_atoms_of_the_replaced_atom_Å": {"Al": [2.67, 2.67, 2.67, 2.67]}, "by_charge": {"+1": {"no_atom_moved_in_this_functional": true, "nearest_atoms_Å": {"Al": [2.75, 2.76, 2.76, 2.77]}, "guest_off_its_site_Å": 0.01, "largest_move_of_a_host_atom_Å": 0.1, "the_cell's_moment_μB": 0, "highest_filled_orbital": {"eV": -0.22, "percent_on_the_guest": 1}, "lowest_empty_orbital": {"eV": 2.0, "percent_on_the_guest": 5}}, "-1": {"nearest_atoms_Å": {"Al": [2.69, 2.7, 2.71], "Sb": [4.06]}, "guest_off_its_site_Å": 0.23, "largest_move_of_a_host_atom_Å": 1.85, "the_cell's_moment_μB": 0, "highest_filled_orbital": {"eV": 0.8, "percent_on_the_guest": 1}, "lowest_empty_orbital": {"eV": 2.08, "percent_on_the_guest": 2}}}}, "DD-RSH-CAM": {"moments_and_shares": "Hirshfeld's and Voronoi's, in our DFT code", "nearest_atoms_of_the_replaced_atom_Å": {"Al": [2.67, 2.67, 2.67, 2.67]}, "by_charge": {"+1": {"no_atom_moved_in_this_functional": true, "nearest_atoms_Å": {"Al": [2.75, 2.76, 2.76, 2.77]}, "guest_off_its_site_Å": 0.01, "largest_move_of_a_host_atom_Å": 0.1, "the_cell's_moment_μB": 0, "highest_filled_orbital": {"eV": -0.21, "percent_on_the_guest": 1}, "lowest_empty_orbital": {"eV": 2.03, "percent_on_the_guest": 5}}, "-1": {"nearest_atoms_Å": {"Al": [2.69, 2.69, 2.71], "Sb": [4.03]}, "guest_off_its_site_Å": 0.25, "largest_move_of_a_host_atom_Å": 1.85, "the_cell's_moment_μB": 0, "highest_filled_orbital": {"eV": 0.76, "percent_on_the_guest": 1}, "lowest_empty_orbital": {"eV": 2.11, "percent_on_the_guest": 2}}}}}, "structure": {"host": {"relaxed_in": "r²SCAN+rVV10", "relaxed_by": "our DFT code", "cell": {"a": 6.158}, "sites": [["Al", "4a", 0, 0, 0], ["Sb", "4c", 0.25, 0.25, 0.25]], "starting_structure": "a measured one from the Crystallography Open Database"}, "defect_in_r²SCAN+rVV10": {"supercell_vectors_Å": [[9.237, 0.0, -9.237], [0.0, 9.237, -9.237], [9.237, 9.237, 0.0]], "the_16_nearest_atoms_from_the_guest_by_charge_Å": {"+1": [["Al", -1.59, -1.58, -1.59], ["Al", 1.6, -1.58, 1.6], ["Al", 1.59, 1.61, -1.59], ["Al", -1.59, 1.61, 1.59], ["Sb", -3.08, -3.07, 0.02], ["Sb", -0.01, -3.07, 3.08], ["Sb", 3.08, -3.07, -0.02], ["Sb", 0.02, -3.08, -3.08], ["Sb", -3.08, 0.0, 3.08], ["Sb", 3.08, 0.0, -3.08], ["Sb", -3.08, 0.03, -3.09], ["Sb", -3.08, 3.1, -0.03], ["Sb", -0.02, 3.1, -3.09], ["Sb", 3.09, 0.03, 3.09], ["Sb", 0.03, 3.1, 3.09], ["Sb", 3.09, 3.1, 0.02]], "-1": [["Al", 1.63, 1.65, -1.37], ["Al", -1.37, 1.65, 1.64], ["Al", 1.66, -1.35, 1.66], ["Sb", -2.86, 0.18, -2.86], ["Sb", 0.18, -2.93, -2.96], ["Sb", -2.97, -2.93, 0.18], ["Al", -2.47, -2.52, -2.47], ["Sb", 0.13, -2.93, 3.19], ["Sb", 3.19, -2.93, 0.13], ["Sb", -2.94, 0.15, 3.2], ["Sb", 3.2, 0.15, -2.94], ["Sb", -2.95, 3.21, 0.14], ["Sb", 0.14, 3.21, -2.95], ["Sb", 3.17, 3.16, 0.16], ["Sb", 0.16, 3.17, 3.18], ["Sb", 3.25, 0.09, 3.25]]}}}, "notes": {"on all the methods": ["Charges from +1 to −1 were calculated, in a supercell of 54 atoms whose images lie 13.1 Å apart. There, at one mean-value k-point, away from Γ, VASP relaxed 34 defect structures with PBEsol, and then, with r²SCAN+rVV10, the best at each charge that the defect held. A relaxation stops, often at its first step in the second functional, once it is predicted to gain under 4 meV more in the first or 8 meV in the second (16 after its first step), and that gain is counted. One that runs out of steps may have up to 50 meV left. The size correction (after Kumagai and Oba) uses a static permittivity of 11.5. Of the structures in PBEsol, 20 began from random distortions, at charges of +1, 0 and −1. Where PBEsol left other forms near the best there, the lowest few were relaxed in r²SCAN+rVV10 too. Last, three in PBEsol began from the best structure of a nearby charge. That stage found no clearly lower state that is counted.", "The level (+1/−1) lies so near the conduction-band bottom that the charge −1 may not be stable.", "Only the nearest neighbours are listed, so longer bonds may be left out.", "Every value leaves out spin–orbit coupling, which in r²SCAN+rVV10 narrows the host's gap by 0.21 eV (14%).", "The host was relaxed with its symmetry kept. On a coarser k-mesh that both codes took, VASP's gap with the supercell's PAW files differs from our DFT code's in HSE06 by +0.052 eV (+3.0%), and in DD-RSH-CAM by +0.204 eV (+11.4%). The conduction-band bottom is set by our DFT code's gap, so depths below it from VASP's cells would change by as much against VASP's own.", "DD-RSH-CAM's share of exact exchange comes from the electronic permittivity in r²SCAN, and wasn't made self-consistent. Fitted to the screening in the random-phase approximation on r²SCAN's bands, its inverse range is 1.14 Å⁻¹.", "The search can still miss a lower structure. In 91 settled defects of a random sample, twelve further random starting structures at each charge that they held lowered the least energy at some Fermi level by over 0.1 eV in 11, in r²SCAN's first supercell. The median of those falls was 0.4 eV (17% of the gap), and the largest 1.9 eV. Counting unstable charges too, 27 of 424 states fell by over 0.1 eV. This record's values include no such further random structures.", "To scale any error here, 0.1 eV is 5.7% of this crystal's gap in HSE06. The tests and other runs of ours that the methods' notes cite mostly used earlier builds of the programs."], "on r²SCAN+rVV10": ["Aligned by the mean electrostatic potential, HSE06's valence-band top lies 0.26 eV below r²SCAN+rVV10's, and its conduction-band bottom 0.07 eV above r²SCAN+rVV10's, whose gap is 1.42 eV with the supercell's settings. Unless it is said below, a deep level stays put while those edges move, so its depth changes by that edge's shift.", "With r²SCAN+rVV10, VASP also relaxed the states that are stable or nearly so in a larger supercell, of 128 atoms whose images lie 17.4 Å apart, and corrected them likewise. That changed their energies by 0.00 eV at +1, −0.04 eV at 0 and +0.05 eV at −1. In that cell they and the perfect crystal were last relaxed with four k-points in place of one, which by itself changed their energies by up to 0.03 eV, except that a state with a trapped or a widely spread carrier kept one, and takes that change from a state without it. The results include those changes, while the structures are the first cell's. Any other charge takes the change of the nearest one that was repeated. Counting from the valence-band top, the first cell alone gave (+1/−1) at 1.69 eV.", "The level (+1/−1) takes more than one electron at once, but there the charge 0 lies 0.01 eV higher by a hydrogen-like estimate, so near that a negative U isn't shown.", "At a charge of +1, it has 4 Al at 2.76 Å, where Sb had 4 Al at 2.67 Å. At a charge of −1, it has 3 Al at 2.70 Å, where Sb had 4 Al at 2.67 Å (of which 1 Al is now 4.31 Å away), and one Al atom has moved 1.9 Å away from the defect's site.", "With the Fermi level less than 0.49 eV above the valence-band top its energy is below zero, so it would form until it had pushed the Fermi level back.", "The chemical potentials rest on energies at 0 K in r²SCAN+rVV10, by our DFT code, of the elements, the host and any competing phases, each relaxed within its symmetry and searched for lower magnetic states in small cells. Those phases were picked from lists of known and predicted crystals by earlier calculations and learned potentials' estimates, so one may have been missed. Unmeasured cells that seem to be only the host with a little of the guest weren't counted."], "on HSE06": ["Our DFT code then relaxed the perfect cell and three of the defect's structures in HSE06, on the same lattice but without dispersion forces. The perfect cell's atoms hardly moved. The valence-band top is the perfect cell's highest level, moved by HSE06's step from its k-point to the true top, and the gap of 1.8 eV is HSE06's by our DFT code.", "At each structure's end our DFT code searched for a lower electronic state, with the net spin free. The atoms were held in that search, so it can miss a state that is lower only once they have moved. For the states that count it found none more than 0.03 eV lower.", "With r²SCAN+rVV10, VASP also relaxed the states that are stable or nearly so in a larger supercell, of 128 atoms whose images lie 17.4 Å apart, and corrected them likewise. That changed their energies by 0.00 eV at +1, −0.04 eV at 0 and +0.05 eV at −1. In that cell they and the perfect crystal were last relaxed with four k-points in place of one, which by itself changed their energies by up to 0.03 eV, except that a state with a trapped or a widely spread carrier kept one, and takes that change from a state without it. HSE06 wasn't run in that cell, and its energies at those charges are given the same changes. Any other charge takes the change of the nearest one that was repeated.", "As the Fermi level rises through the gap, the defect's charge goes from +1 to −1. (+1/−1) lies 1.69 eV above the valence-band top and 0.07 eV below the conduction-band bottom. It takes more than one electron at once, but there the charge 0 lies 0.02 eV higher, so near that a negative U isn't shown.", "Counting from the valence-band top, the study from r²SCAN+rVV10's energies, in the same gap, has (+1/−1) at 1.71 eV.", "At a charge of +1, it has 4 Al at 2.76 Å, where Sb had 4 Al at 2.67 Å. At a charge of −1, it has 3 Al at 2.70 Å, where Sb had 4 Al at 2.67 Å (of which 1 Al is now 4.28 Å away), and one Al atom has moved 1.8 Å away from the defect's site.", "The defect's own relaxation in HSE06 gained 0.00 eV at +1, 0.00 eV at 0 and 0.01 eV at −1."], "on DD-RSH-CAM": ["Our DFT code then relaxed the perfect cell and three of the defect's structures in DD-RSH-CAM, on the same lattice but without dispersion forces. The perfect cell's atoms hardly moved. The valence-band top is the perfect cell's highest level, moved by DD-RSH-CAM's step from its k-point to the true top, and the gap of 1.8 eV is DD-RSH-CAM's by our DFT code. DD-RSH-CAM's share of exact exchange falls from 100% at short range to 10% at long range, which is the inverse of the crystal's electronic permittivity, and is half way between at 0.4 Å.", "At each structure's end our DFT code searched for a lower electronic state, with the net spin free. The atoms were held in that search, so it can miss a state that is lower only once they have moved. For the states that count it found none more than 0.03 eV lower.", "With r²SCAN+rVV10, VASP also relaxed the states that are stable or nearly so in a larger supercell, of 128 atoms whose images lie 17.4 Å apart, and corrected them likewise. That changed their energies by 0.00 eV at +1, −0.04 eV at 0 and +0.05 eV at −1. In that cell they and the perfect crystal were last relaxed with four k-points in place of one, which by itself changed their energies by up to 0.03 eV, except that a state with a trapped or a widely spread carrier kept one, and takes that change from a state without it. DD-RSH-CAM wasn't run in that cell, and its energies at those charges are given the same changes. Any other charge takes the change of the nearest one that was repeated.", "As the Fermi level rises through the gap, the defect's charge goes from +1 to −1. (+1/−1) lies 1.68 eV above the valence-band top and 0.11 eV below the conduction-band bottom. It takes more than one electron at once, but there the charge 0 lies 0.00 eV higher, so near that a negative U isn't shown.", "Counting from the valence-band top, the study from r²SCAN+rVV10's energies, in HSE06's gap of 1.8 eV, has (+1/−1) at 1.71 eV. That puts (+1/−1) 0.04 eV below HSE06's conduction-band bottom.", "At a charge of +1, it has 4 Al at 2.76 Å, where Sb had 4 Al at 2.67 Å. At a charge of −1, it has 3 Al at 2.70 Å, where Sb had 4 Al at 2.67 Å (of which 1 Al is now 4.27 Å away), and lies 0.3 Å off the site, and one Al atom has moved 1.9 Å away from the defect's site.", "The defect's own relaxation in DD-RSH-CAM gained 0.00 eV at +1, 0.00 eV at 0 and 0.01 eV at −1."]}, "run_times": ["HSE06 single point, with a search for lower states, in our DFT code (54 atoms): 125 s on 8 vCPUs (AMD EPYC).", "HSE06 relaxation, with a search for lower states, in our DFT code (54 atoms): 87 s on 8 vCPUs (AMD EPYC).", "HSE06 band edges of the host in our DFT code (2 atoms): 5 s on 16 vCPUs (AMD EPYC).", "HSE06 relaxation, with a search for lower states, in our DFT code, 3 runs (54 atoms): 11 to 22 s each on one H200.", "DD-RSH-CAM single point, with a search for lower states, in our DFT code (54 atoms): 146 s on 8 vCPUs (AMD EPYC).", "DD-RSH-CAM relaxation, with a search for lower states, in our DFT code (54 atoms): 109 s on 8 vCPUs (AMD EPYC).", "DD-RSH-CAM band edges of the host in our DFT code (2 atoms): 6 s on 16 vCPUs (AMD EPYC).", "DD-RSH-CAM relaxation, with a search for lower states, in our DFT code, 3 runs (54 atoms): 18 to 29 s each on one H200.", "HSE06 single point of a reference in our DFT code, 2 runs (2 to 3 atoms): 18 to 22 s each on 8 vCPUs (AMD EPYC).", "r²SCAN+rVV10 single point, with a search for lower states, in our DFT code, 3 runs (54 atoms): 56 to 77 s each on 8 vCPUs (Intel Xeon).", "r²SCAN+rVV10 single point of a reference in our DFT code, 2 runs (2 to 3 atoms): 5 to 11 s each on 8 vCPUs (AMD EPYC, Intel Xeon)."]}